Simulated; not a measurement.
{"formula": "Ti2ZnO", "space_group": "Cmcm", "property": "magnetic moments under pressure", "method": {"name": "r²SCAN, from cells of slightly less and more volume with the shape and atoms relaxed, at 0 K", "program": "dft", "known_error": "In our tests of r²SCAN on three strongly magnetic metals, the net moment's fall with pressure was within 12% of the measured one in two of them, but three times too small in YFe₂, and in 29 crystals whose d ln m/d ln V was 1 or more, another meta-GGA found no magnetic order in half, and typically differed by a factor of two in the rest."}, "caution": "The crystal's structure or ground state is in some doubt; see the notes after the results.", "structure": {"cell": {"a": 2.912, "b": 16.799, "c": 4.092}, "sites": [["Ti", "4c", 0, 0.1093, 0.25], ["Ti", "4c", 0, 0.2999, 0.25], ["Zn", "4c", 0, 0.46, 0.25], ["O", "4c", 0, 0.7036, 0.25]], "relaxed_in": "r²SCAN", "starting_structure": "a calculated one, made by putting other elements into a structure from the Materials Project or the Crystallography Open Database and relaxing it with the learned potential PET-OMat"}, "values": {"log_moment_slope_with_log_volume": 3.73, "hydrostatic_bulk_modulus_GPa": 156}, "ground_state": {"method": "r²SCAN", "program": "dft", "energy_above_hull_meV_per_atom": 97, "magnetic_order": "antiferromagnetic", "kind_of_order_is_decided_in_this_method": false}, "notes_on_the_results": {"notes": ["With 2% less and more volume (steps of 0.02 in ln V), and the shape and atoms relaxed, in the same magnetic order, the pressure changes by +3.27 and −2.97 GPa, which is a bulk modulus of 156 GPa. Each 1% of volume changes a by 0.37%, b by 0.37% and c by 0.25%.", "The integral of the spin density's size, which is 0.20 μB per atom, changes by −6.95% when squeezed and by +7.97% when stretched, so d ln m/d ln V is 3.73.", "The remaining notes are on the crystal's structure and ground state.", "The magnetic order is undecided, since the lowest states are too close to rank with confidence. DFT often gives a metal weak moments that the real one lacks, so this one's may not be real."]}, "run_times": {"this_property": ["r²SCAN relaxation in a fixed cell, 6 runs (16 atoms, 432 k-points, spin-polarised): from 29 s (2 steps) to 53 s (4 steps) on 16 vCPUs (AMD EPYC), summing to 4.1 min."]}}